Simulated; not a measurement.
{"material": "amorphous SiO₂/largely crystalline HfO₂ with an oxide layer of 50% Dy and 50% Pr", "family": "dipole layers between amorphous silica and largely crystalline hafnia", "design": {"dopant": "Pr", "codopant": "Dy", "share": 50}, "added_cations_1e14_per_cm2": {"Dy": 3.63, "Pr": 3.63}, "method": "Learned potentials made this structure. NEP89 quenched the two films, and PET-MAD relaxed them, and then, with every mass set to 25 u, melted the middle of the stack at 5000 K, held it at 3200 K for 4.5 ps, cooled it to 1400 K in 9 ps and then to 100 K, and relaxed it. r²SCAN in our DFT code at 500 eV (PAW, Γ point, dipole correction) then relaxed it for up to 12 steps, towards 0.12 eV/Å. Atoms tagged 0 stayed where the potentials put them, and those tagged 2 moved as one body. The undoped stacks' and crystalline oxides' values were calculated beforehand in our DFT code, with the same PAW files. A threshold shift is the vacuum step of a blank, which is the same stack with a layer of HfO₂, less this stack's. The learned potential is poor for open 4f shells, so it melted Y in place of Dy, and only the DFT relaxation tells the two apart. There Dy is trivalent, with its 4f electrons held in the core, so their levels are left out of the gap. The learned potential is poor for open 4f shells, so it melted La in place of Pr, and only the DFT relaxation tells the two apart. There Pr is trivalent, with its 4f electrons held in the core, so their levels are left out of the gap.", "check_against_measurements": "This method missed its check: for six elements, differences between mean shifts were 0.32 V off, where 0.25 was allowed and predicting no change gives 0.44. That supports a large change's direction, and not its size. The other quantities are unchecked. Measured with Dy alone, in other stacks: about −0.25 V from a 1 nm cap, of which an unknown share reached the interface (Van Elshocht et al., Journal of Vacuum Science and Technology B 27, 209, 2009). No measured shift was compared for Pr.", "limits": "There is no silicon channel, gate metal or fixed charge, and the layer was put at the interface by hand. The potentials have no explicit long-range electrostatics. PET-MAD's energies favour large dipoles more than r²SCAN's do, so it probably exaggerates differences between layers. The slab's free faces can set its gap. The melt's height is fixed by an assumed volume for each oxide, which the added thickness mostly repeats.", "note": "This is one small glass. Its step scatters from glass to glass by 0.6 to 1.2 V, depending on the layer, so only the mean of many is a prediction. A state's shares are as our DFT code divides it among the atoms, and another division would give other shares.", "caution": "Some of these results are doubtful; see the notes after them.", "zero_of_the_shifts": "The blank only adds HfO₂ to HfO₂, which should shift nothing, yet its vacuum step lies 0.26 ± 0.05 V from that of the stack with no layer, for an unknown cause. So the zero of these shifts is unsure by about that much, and those from the blank were mostly more negative than the measured ones.", "threshold_shift_of_all_cells_V": {"mean": -0.549, "standard_error": 0.068, "cells": 128, "mean_from_the_stack_with_no_layer": -0.284}, "r2SCAN": {"vacuum_step_hafnia_less_silica_eV": -0.837, "slab_gap_eV": 4.163, "highest_filled_state_shares": {"O": 0.96, "Si": 0.0, "Hf": 0.04, "Dy": 0.0, "Pr": 0.0}, "lowest_empty_state_shares": {"O": 0.42, "Si": 0.0, "Hf": 0.57, "Dy": 0.01, "Pr": 0.0}, "threshold_shift_V": 0.041, "largest_force_left_eV_per_angstrom": 0.333, "dopants": {"Dy": {"effective_coordination_number": 5.28, "oxygen_bond_angstrom": 2.286, "share_of_its_oxygens_on_Si": 0.23, "share_of_its_oxygens_on_Hf": 0.77}, "Pr": {"effective_coordination_number": 6.22, "oxygen_bond_angstrom": 2.452, "share_of_its_oxygens_on_Si": 0.67, "share_of_its_oxygens_on_Hf": 0.33}}, "Si_O_Si_bridges": 40, "oxygens_on_one_Si": 16, "O_O_bonds": 0}, "structure_from_the_learned_potentials": {"cell_angstrom": [10.5, 10.5, 29.0], "elements": "O Si O O Si O O O Si O O O Si Si O O Si O O Si Si Si O O O O O O O Si Si O O Si O Si Si O Si O O O O O O O Si O O Si O Si O Si O Si O O O Si O O O Si O O Si Si O O O O O O Hf O O Hf O Hf O Hf O O Hf O O O O O O Hf O O Hf Hf O O Hf O Hf O O O O O O Hf Hf Hf O Hf O Hf Hf O Hf O O O O Hf O O O Hf Hf O O Hf O O O Hf O O Hf O O O Hf O O O O O Dy Dy O O Dy O Pr O Pr O O O Pr O O O Dy Pr", "tags": "11101001111001111000000001101101110011010000100011111010011010010000101122212222121121212211212111112211211111222112112211221221122212111222122111111111111111111111", "positions_angstrom": [[8.345, 7.909, 12.837], [9.375, 9.026, 12.24], [5.913, 6.093, 9.047], [5.727, 4.44, 7.222], [4.958, 0.388, 16.547], [9.86, 3.636, 5.823], [4.069, 10.345, 7.561], [7.313, 7.754, 10.126], [2.023, 1.498, 10.787], [6.903, 3.851, 9.606], [5.473, 7.349, 12.162], [3.89, 1.062, 5.219], [5.192, 7.603, 6.007], [5.881, 0.847, 11.018], [1.035, 4.977, 10.104], [3.227, 5.82, 9.077], [1.629, 6.223, 9.211], [2.062, 2.992, 5.571], [9.553, 6.292, 5.981], [6.739, 4.906, 8.38], [4.602, 10.347, 6.016], [10.162, 10.208, 6.449], [0.714, 2.523, 7.759], [4.682, 3.587, 5.135], [3.867, 2.398, 7.477], [9.346, 9.146, 10.572], [2.331, 0.315, 11.872], [0.279, 1.008, 5.651], [8.977, 2.331, 9.277], [8.453, 8.581, 9.322], [3.622, 2.554, 5.858], [1.552, 7.588, 10.03], [4.741, 1.273, 12.13], [5.95, 8.167, 10.873], [6.201, 0.14, 6.184], [4.479, 6.776, 8.85], [0.715, 7.838, 14.329], [0.54, 1.284, 10.206], [4.22, 1.172, 8.503], [3.02, 1.307, 9.57], [7.399, 4.626, 5.247], [4.439, 8.884, 5.309], [8.222, 4.952, 7.694], [5.248, 6.187, 5.212], [5.513, 1.119, 9.446], [1.017, 6.368, 7.688], [5.783, 4.693, 5.63], [9.318, 7.638, 8.316], [2.169, 7.181, 14.161], [1.541, 4.556, 11.618], [4.111, 9.458, 13.269], [3.58, 0.436, 12.991], [9.255, 10.486, 12.886], [8.778, 4.847, 6.147], [6.153, 9.758, 11.262], [7.301, 9.563, 6.686], [8.658, 9.953, 5.908], [1.964, 2.922, 11.58], [4.782, 1.947, 16.292], [10.303, 7.266, 7.072], [7.222, 1.708, 11.202], [10.142, 0.188, 8.003], [4.367, 7.405, 7.377], [7.981, 2.967, 10.439], [7.586, 9.566, 8.289], [0.325, 8.695, 6.418], [10.347, 1.604, 8.77], [0.586, 2.57, 6.143], [0.413, 4.666, 12.76], [6.732, 8.081, 6.284], [0.348, 8.33, 12.786], [4.594, 8.044, 9.904], [8.816, 9.464, 21.851], [5.317, 6.741, 22.05], [1.817, 8.215, 23.436], [7.077, 8.574, 19.371], [3.558, 1.819, 23.86], [0.063, 0.379, 22.33], [5.31, 4.212, 21.853], [0.063, 5.628, 22.337], [6.926, 5.998, 14.573], [5.319, 8.214, 23.44], [4.829, 2.905, 18.74], [0.578, 8.077, 19.658], [7.064, 0.377, 22.337], [5.104, 7.114, 17.912], [7.062, 1.817, 23.865], [7.094, 0.637, 20.246], [0.067, 9.51, 23.803], [1.814, 6.74, 22.048], [5.43, 0.146, 18.146], [8.852, 1.545, 19.406], [1.813, 1.491, 22.044], [8.65, 3.722, 11.695], [8.811, 2.964, 23.441], [1.746, 6.124, 19.434], [7.435, 6.115, 20.165], [3.535, 6.051, 20.259], [3.519, 7.98, 17.072], [7.366, 8.016, 16.417], [1.811, 2.963, 23.437], [7.07, 9.51, 23.813], [1.782, 6.991, 17.428], [5.028, 4.551, 16.466], [3.566, 7.071, 23.86], [0.225, 1.555, 15.317], [3.49, 0.488, 20.215], [1.747, 0.471, 15.892], [7.314, 9.602, 17.621], [6.367, 6.197, 16.477], [0.063, 1.816, 23.861], [3.564, 5.628, 22.335], [8.816, 6.741, 22.049], [0.034, 8.063, 17.185], [1.707, 9.801, 19.625], [8.813, 1.494, 22.048], [8.678, 4.749, 19.253], [10.427, 5.555, 20.237], [3.569, 9.513, 23.811], [0.068, 7.068, 23.864], [0.044, 0.489, 20.139], [8.868, 7.772, 19.859], [5.322, 9.462, 21.855], [5.314, 1.49, 22.051], [2.056, 4.494, 18.37], [8.818, 8.214, 23.438], [7.064, 5.626, 22.338], [9.817, 3.139, 18.498], [9.384, 6.641, 18.229], [3.564, 0.377, 22.334], [7.054, 4.259, 23.814], [1.82, 9.462, 21.85], [3.294, 8.548, 19.076], [5.311, 2.965, 23.439], [8.019, 1.089, 17.659], [0.787, 9.101, 15.373], [5.233, 1.364, 19.831], [8.805, 4.214, 21.856], [7.068, 7.067, 23.865], [1.811, 4.212, 21.854], [3.382, 3.472, 17.287], [0.056, 4.259, 23.811], [3.56, 4.262, 23.811], [7.472, 3.092, 19.484], [1.29, 9.756, 17.658], [4.606, 7.207, 15.475], [5.121, 7.668, 19.989], [8.91, 5.551, 13.611], [2.846, 5.426, 12.057], [3.665, 9.912, 16.358], [0.293, 3.419, 16.448], [9.21, 9.213, 18.22], [6.348, 8.467, 14.072], [10.14, 6.931, 15.164], [2.804, 7.908, 11.854], [9.294, 3.79, 14.829], [2.313, 4.155, 15.663], [2.878, 1.079, 14.286], [3.655, 5.326, 14.324], [7.602, 4.893, 17.463], [2.099, 1.916, 17.216], [6.251, 10.27, 15.816], [6.616, 2.991, 17.326], [9.932, 2.207, 13.162]]}, "structure_after_r2SCAN": {"cell_angstrom": [10.5, 10.5, 29.0], "elements": "O Si O O Si O O O Si O O O Si Si O O Si O O Si Si Si O O O O O O O Si Si O O Si O Si Si O Si O O O O O O O Si O O Si O Si O Si O Si O O O Si O O O Si O O Si Si O O O O O O Hf O O Hf O Hf O Hf O O Hf O O O O O O Hf O O Hf Hf O O Hf O Hf O O O O O O Hf Hf Hf O Hf O Hf Hf O Hf O O O O Hf O O O Hf Hf O O Hf O O O Hf O O Hf O O O Hf O O O O O Dy Dy O O Dy O Pr O Pr O O O Pr O O O Dy Pr", "tags": "11101001111001111000000001101101110011010000100011111010011010010000101122212222121121212211212111112211211111222112112211221221122212111222122111111111111111111111", "positions_angstrom": [[8.598, 7.828, 12.57], [9.501, 9.075, 12.097], [5.908, 6.086, 9.062], [5.727, 4.44, 7.222], [5.443, 0.889, 16.094], [9.86, 3.636, 5.823], [4.069, 10.345, 7.561], [7.374, 7.745, 10.091], [2.053, 1.638, 10.751], [6.884, 3.843, 9.593], [5.522, 7.445, 12.109], [3.89, 1.062, 5.219], [5.192, 7.603, 6.007], [6.04, 0.901, 10.853], [0.968, 5.172, 10.219], [3.213, 5.852, 9.108], [1.617, 6.311, 9.23], [2.062, 2.992, 5.571], [9.553, 6.292, 5.981], [6.739, 4.906, 8.38], [4.602, 10.347, 6.016], [10.162, 10.208, 6.449], [0.714, 2.523, 7.759], [4.682, 3.587, 5.135], [3.867, 2.398, 7.477], [9.399, 9.282, 10.458], [2.42, 0.482, 11.852], [0.279, 1.008, 5.651], [8.974, 2.369, 9.144], [8.485, 8.612, 9.289], [3.622, 2.554, 5.858], [1.59, 7.75, 9.888], [4.91, 1.471, 11.871], [6.006, 8.203, 10.792], [6.201, 0.14, 6.184], [4.479, 6.776, 8.85], [0.974, 8.08, 14.125], [0.543, 1.39, 10.228], [4.22, 1.172, 8.503], [3.028, 1.259, 9.552], [7.399, 4.626, 5.247], [4.439, 8.884, 5.309], [8.222, 4.952, 7.694], [5.248, 6.187, 5.212], [5.604, 1.16, 9.312], [1.017, 6.368, 7.688], [5.783, 4.693, 5.63], [9.318, 7.638, 8.316], [2.504, 7.615, 13.954], [1.608, 4.659, 11.67], [4.351, 9.702, 13.046], [3.805, 0.664, 12.79], [9.046, 10.394, 12.881], [8.778, 4.847, 6.147], [6.28, 9.807, 11.129], [7.301, 9.563, 6.686], [8.658, 9.953, 5.908], [2.159, 3.112, 11.377], [5.33, 2.447, 15.805], [10.303, 7.266, 7.072], [7.405, 1.71, 11.119], [10.142, 0.188, 8.003], [4.367, 7.405, 7.377], [8.06, 3.02, 10.334], [7.586, 9.566, 8.289], [0.325, 8.695, 6.418], [10.347, 1.604, 8.77], [0.586, 2.57, 6.143], [0.496, 4.538, 12.86], [6.732, 8.081, 6.284], [0.548, 8.606, 12.588], [4.647, 8.097, 9.843], [9.398, 9.976, 21.384], [5.899, 7.253, 21.583], [2.4, 8.727, 22.969], [7.562, 9.049, 18.93], [4.141, 2.332, 23.393], [0.646, 0.891, 21.863], [5.892, 4.724, 21.387], [0.646, 6.14, 21.87], [7.14, 6.368, 14.287], [5.901, 8.727, 22.974], [5.413, 3.375, 18.221], [1.051, 8.614, 19.207], [7.647, 0.889, 21.87], [5.55, 7.681, 17.539], [7.645, 2.329, 23.398], [7.709, 1.113, 19.747], [0.649, 10.022, 23.336], [2.397, 7.253, 21.581], [5.955, 0.624, 17.679], [9.421, 2.018, 18.821], [2.396, 2.003, 21.577], [8.751, 3.818, 11.536], [9.393, 3.476, 22.974], [2.337, 6.56, 19.018], [7.977, 6.601, 19.765], [4.137, 6.545, 19.822], [3.944, 8.528, 16.696], [7.838, 8.488, 15.992], [2.393, 3.475, 22.97], [7.652, 10.023, 23.346], [2.267, 7.45, 17.073], [5.489, 5.074, 16.041], [4.148, 7.583, 23.393], [0.601, 1.991, 14.83], [4.082, 1.018, 19.748], [2.093, 0.903, 15.543], [7.794, 10.086, 17.177], [6.778, 6.7, 16.224], [0.645, 2.328, 23.394], [4.147, 6.14, 21.868], [9.398, 7.254, 21.582], [0.522, 8.572, 17.012], [2.276, 10.351, 19.244], [9.396, 2.006, 21.581], [9.218, 5.227, 18.818], [11.015, 5.998, 19.772], [4.151, 10.025, 23.344], [0.65, 7.581, 23.397], [0.626, 1.042, 19.683], [9.315, 8.304, 19.51], [5.904, 9.974, 21.388], [5.897, 2.002, 21.584], [2.698, 4.956, 17.987], [9.4, 8.727, 22.971], [7.646, 6.138, 21.871], [10.327, 3.666, 17.858], [9.813, 7.182, 17.89], [4.146, 0.889, 21.867], [7.636, 4.771, 23.348], [2.403, 9.974, 21.383], [3.761, 9.03, 18.72], [5.893, 3.477, 22.972], [8.532, 1.56, 17.091], [0.95, 9.41, 15.108], [5.856, 1.908, 19.329], [9.387, 4.726, 21.39], [7.651, 7.579, 23.398], [2.393, 4.724, 21.387], [3.95, 3.932, 16.83], [0.639, 4.771, 23.344], [4.142, 4.774, 23.345], [8.084, 3.54, 19.018], [1.851, 10.229, 17.269], [5.029, 7.764, 15.159], [5.615, 8.244, 19.594], [9.052, 5.774, 13.412], [2.829, 5.668, 12.031], [4.104, 10.459, 16.003], [0.871, 3.908, 15.841], [9.68, 9.821, 17.883], [6.718, 8.844, 13.775], [10.475, 6.997, 14.79], [2.88, 8.205, 11.677], [8.878, 3.838, 14.764], [2.864, 4.65, 15.24], [3.297, 1.483, 14.046], [4.276, 5.885, 13.954], [8.056, 5.447, 17.116], [2.462, 2.452, 16.691], [6.697, 10.736, 15.317], [7.384, 3.482, 16.526], [9.484, 2.241, 13.178]]}, "notes_on_the_results": {"known_limit": "Where our DFT code holds a lanthanide's 4f shell in the core, it uses pslibrary's PAW files with an added f projector. That projector was set by agreement with VASP, so a repeat in VASP isn't wholly independent. "}, "run_times": ["melt and quench of 2 cells with the learned potential PET-MAD, 64 runs (164 atoms): 3,172 to 6,674 s each on 4 vCPUs (AMD EPYC, Intel Xeon).", "r²SCAN relaxation in our DFT code, 128 runs (164 atoms): 151 to 1,107 s each on 16 vCPUs (AMD EPYC, Intel Xeon).", "HSE06 single point in our DFT code, 4 runs (164 atoms): 592 to 872 s each on 16 vCPUs (AMD EPYC, Intel Xeon)."]}